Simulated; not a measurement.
{"material": "amorphous Ti₀.₆Ga₀.₄O₁.₈ on InSb", "family": "amorphous insulators on silicon, germanium and other cubic channels", "design": {"channel": "InSb", "host": "Ti", "guest": "Ga", "share": 0.4, "nitrogen": 0}, "what": "one cell of amorphous Ti₀.₆Ga₀.₄O₁.₈", "formula": "Ga16Ti24O72", "method": "Quenched from the melt with the learned potential PET-MAD, which also gave the vibrations, and relaxed with its cell in r²SCAN (our DFT code). The gap with vibrations is from one snapshot, so its difference from the gap at rest is noisy. A gap is at Γ. It passes over one filled level for every 20 anions, and up to as many empty ones that are spread over fewer than ten atoms. The optical permittivity is from r²SCAN in VASP.", "check_against_measurements": {"summary": "This method failed its check, against internal photoemission from one group on 12 channels and photoemission from seven groups on silicon. Between channels, a change in the insulator's conduction edge over the channel's valence edge was 0.68 eV off (root mean square), where 0.5 was allowed and predicting no change gives 0.70. A change of insulator was 0.69 eV off for electrons, against 0.64, and 0.87 for holes, against 0.92. Without silica, both were about twice as far off as predicting no change. Against internal photoemission, the conduction edges of insulators other than silica lay 0.5 eV too low on silicon, on average, and 0.5 eV too high on germanium. Barriers for holes were 0.7 eV too high on average, and Al₂O₃'s and HfO₂'s on silicon 0.9 to 2.3 eV too high. Nine of the alloy channels weren't compared, SiGe among them. The channel's gap, which the barrier for electrons subtracts, is unchecked, as are the density, the permittivity and the bonds.", "properties": {}}, "caveats": ["By our own rule, a cell is partly crystallised if its cations' strongest Bragg peak is over half a perfect crystal's. Glassy ones have 0.15 to 0.4 of it, and some lie between.", "The hybrid's gaps of these glasses can miss those of real films by about 2 eV either way. Silica's is 9.9 eV against a measured 8.9 (Afanas'ev and Stesmans, 2000)."], "quench_ps": 14.7, "partly_crystallised": false, "density_g_cm3": 3.909, "optical_permittivity_zz": 4.29, "gap_ev": {"r2scan": 3.326, "hse06": 4.575, "dielectric_dependent_pbe0": 5.179, "dielectric_dependent_pbe0_with_vibrations": 4.987}, "cations": {"Ga": {"anions_around": 4.312, "median_bond_angstrom": 1.865}, "Ti": {"anions_around": 5.458, "median_bond_angstrom": 1.936}}, "largest_force_left_ev_angstrom": 0.043, "structure_from_learned_potential": {"lattice_angstrom": [[11.325, 0.0, 0.0], [0.0, 11.325, 0.0], [0.0, 0.0, 11.325]], "sites_fractional": [["O", 0.9902, 0.7487, 0.9557], ["Ga", 0.6611, 0.0661, 0.3306], ["Ga", 0.2728, 0.212, 0.6889], ["Ga", 0.1595, 0.5854, 0.3315], ["Ti", 0.3089, 0.9475, 0.8362], ["O", 0.1228, 0.1824, 0.0845], ["O", 0.0392, 0.5061, 0.9794], ["O", 0.6998, 0.2127, 0.2565], ["Ti", 0.0825, 0.8965, 0.9946], ["O", 0.8083, 0.6981, 0.7982], ["O", 0.2319, 0.1379, 0.5449], ["Ti", 0.1924, 0.3158, 0.457], ["Ga", 0.6009, 0.6194, 0.3447], ["O", 0.0585, 0.9737, 0.1446], ["O", 0.5954, 0.2744, 0.494], ["O", 0.1767, 0.253, 0.8175], ["O", 0.3689, 0.1352, 0.0372], ["O", 0.7543, 0.6811, 0.3552], ["O", 0.5985, 0.6919, 0.193], ["Ga", 0.3555, 0.7395, 0.4531], ["Ti", 0.1183, 0.3712, 0.1367], ["Ti", 0.1735, 0.794, 0.6947], ["Ga", 0.5239, 0.6337, 0.0557], ["Ga", 0.5053, 0.1727, 0.7919], ["O", 0.9214, 0.7465, 0.2111], ["O", 0.3614, 0.2991, 0.419], ["Ti", 0.5972, 0.8268, 0.8292], ["O", 0.2716, 0.6867, 0.5967], ["O", 0.2297, 0.3529, 0.6096], ["Ga", 0.2997, 0.7384, 0.1566], ["O", 0.3045, 0.6725, 0.3123], ["Ti", 0.0064, 0.6463, 0.0759], ["O", 0.9606, 0.9585, 0.919], ["O", 0.3675, 0.6308, 0.0657], ["O", 0.5286, 0.5353, 0.7683], ["O", 0.9051, 0.7082, 0.5475], ["Ti", 0.5832, 0.3298, 0.0692], ["O", 0.1315, 0.9844, 0.3519], ["Ti", 0.7669, 0.7032, 0.645], ["O", 0.8578, 0.5715, 0.0782], ["Ti", 0.2172, 0.9792, 0.4987], ["O", 0.1939, 0.0136, 0.9436], ["Ti", 0.1249, 0.1143, 0.2329], ["Ti", 0.6119, 0.4291, 0.8374], ["O", 0.7269, 0.9279, 0.8646], ["O", 0.6074, 0.0887, 0.7068], ["O", 0.8472, 0.2279, 0.6284], ["O", 0.3491, 0.1131, 0.8112], ["Ti", 0.8792, 0.844, 0.8272], ["Ti", 0.8465, 0.3621, 0.7306], ["O", 0.5945, 0.4638, 0.3201], ["O", 0.4286, 0.2739, 0.6855], ["O", 0.2859, 0.1115, 0.248], ["O", 0.216, 0.36, 0.001], ["O", 0.5994, 0.7573, 0.6805], ["Ti", 0.9076, 0.1656, 0.4659], ["O", 0.1566, 0.2983, 0.2785], ["O", 0.3435, 0.9004, 0.4542], ["O", 0.8308, 0.3299, 0.4084], ["O", 0.825, 0.1014, 0.0742], ["O", 0.0336, 0.2852, 0.4847], ["O", 0.98, 0.0468, 0.5412], ["O", 0.9589, 0.3385, 0.1201], ["O", 0.4197, 0.5002, 0.5682], ["O", 0.9143, 0.4634, 0.634], ["O", 0.1362, 0.7684, 0.1262], ["O", 0.7514, 0.335, 0.0733], ["Ga", 0.6868, 0.1843, 0.607], ["Ti", 0.9488, 0.8865, 0.5629], ["Ti", 0.8459, 0.2168, 0.1716], ["O", 0.5512, 0.2755, 0.9143], ["O", 0.1797, 0.5165, 0.7626], ["O", 0.1899, 0.4856, 0.4545], ["O", 0.7738, 0.8352, 0.0633], ["O", 0.9257, 0.8707, 0.3942], ["O", 0.961, 0.3479, 0.851], ["Ga", 0.4593, 0.3456, 0.5447], ["Ti", 0.4378, 0.024, 0.1407], ["Ti", 0.8742, 0.4374, 0.9966], ["Ti", 0.1219, 0.4097, 0.862], ["O", 0.0896, 0.7292, 0.3583], ["O", 0.4569, 0.9019, 0.8559], ["O", 0.5709, 0.4783, 0.0126], ["O", 0.5096, 0.6877, 0.4628], ["O", 0.4751, 0.2996, 0.1769], ["O", 0.1167, 0.8561, 0.5446], ["O", 0.5015, 0.0766, 0.2983], ["O", 0.2085, 0.8117, 0.8562], ["O", 0.5781, 0.0227, 0.0677], ["O", 0.6735, 0.3343, 0.7177], ["Ga", 0.9384, 0.4245, 0.4807], ["Ga", 0.4064, 0.2127, 0.2937], ["Ga", 0.7274, 0.9837, 0.0207], ["Ti", 0.9119, 0.6882, 0.3859], ["O", 0.6958, 0.5757, 0.5804], ["O", 0.369, 0.8851, 0.1407], ["O", 0.5885, 0.7199, 0.9366], ["O", 0.2625, 0.9336, 0.6799], ["O", 0.7731, 0.4622, 0.8646], ["O", 0.0151, 0.8259, 0.7246], ["Ga", 0.678, 0.3413, 0.3688], ["Ga", 0.2593, 0.5189, 0.6149], ["O", 0.9523, 0.1506, 0.2946], ["O", 0.7049, 0.9239, 0.2734], ["Ga", 0.5392, 0.608, 0.6159], ["Ti", 0.7433, 0.7878, 0.2068], ["Ti", 0.0452, 0.8602, 0.2737], ["Ti", 0.2366, 0.1796, 0.9647], ["O", 0.1214, 0.5304, 0.1838], ["O", 0.7477, 0.0985, 0.4661], ["O", 0.8171, 0.8786, 0.6613], ["O", 0.9723, 0.5389, 0.3759]]}, "structure_after_r2scan": {"lattice_angstrom": [[11.435, -0.02, 0.125], [-0.02, 11.368, -0.07], [0.125, -0.07, 11.167]], "sites_fractional": [["O", 0.9935, 0.7448, 0.9554], ["Ga", 0.6562, 0.0658, 0.3305], ["Ga", 0.2718, 0.2122, 0.6887], ["Ga", 0.1616, 0.5835, 0.3332], ["Ti", 0.3072, 0.9498, 0.8342], ["O", 0.1243, 0.1814, 0.0891], ["O", 0.0399, 0.5027, 0.9804], ["O", 0.6977, 0.2102, 0.2564], ["Ti", 0.0859, 0.8934, 0.9922], ["O", 0.8121, 0.6922, 0.7985], ["O", 0.2303, 0.1377, 0.5437], ["Ti", 0.1891, 0.3128, 0.4581], ["Ga", 0.6057, 0.6181, 0.3391], ["O", 0.0588, 0.9704, 0.1459], ["O", 0.5943, 0.2811, 0.4951], ["O", 0.1727, 0.2482, 0.8192], ["O", 0.3687, 0.1352, 0.0408], ["O", 0.7546, 0.6842, 0.3514], ["O", 0.6022, 0.6973, 0.1897], ["Ga", 0.3582, 0.736, 0.4508], ["Ti", 0.116, 0.3707, 0.1388], ["Ti", 0.1717, 0.7965, 0.6911], ["Ga", 0.5279, 0.6433, 0.0504], ["Ga", 0.5013, 0.1804, 0.798], ["O", 0.924, 0.745, 0.209], ["O", 0.3599, 0.3017, 0.421], ["Ti", 0.5973, 0.8393, 0.8235], ["O", 0.2688, 0.6872, 0.5949], ["O", 0.228, 0.3528, 0.6114], ["Ga", 0.2996, 0.7384, 0.1541], ["O", 0.3045, 0.6699, 0.3098], ["Ti", 0.0084, 0.6439, 0.0755], ["O", 0.9653, 0.9544, 0.9184], ["O", 0.3729, 0.6359, 0.0587], ["O", 0.5334, 0.5405, 0.7711], ["O", 0.9054, 0.706, 0.5461], ["Ti", 0.5854, 0.3415, 0.0766], ["O", 0.1298, 0.981, 0.3534], ["Ti", 0.7683, 0.6992, 0.6453], ["O", 0.8601, 0.5697, 0.0814], ["Ti", 0.2221, 0.9783, 0.4952], ["O", 0.1946, 0.0145, 0.9465], ["Ti", 0.1201, 0.111, 0.2357], ["Ti", 0.614, 0.4342, 0.8402], ["O", 0.7308, 0.931, 0.8639], ["O", 0.6029, 0.0943, 0.7113], ["O", 0.8424, 0.2277, 0.6277], ["O", 0.3471, 0.1166, 0.8137], ["Ti", 0.8785, 0.8388, 0.8336], ["Ti", 0.8458, 0.3615, 0.7323], ["O", 0.6089, 0.4638, 0.3023], ["O", 0.4253, 0.2763, 0.688], ["O", 0.2804, 0.1131, 0.256], ["O", 0.2145, 0.3582, 0.0017], ["O", 0.6036, 0.7586, 0.6781], ["Ti", 0.9034, 0.162, 0.469], ["O", 0.1552, 0.3038, 0.2831], ["O", 0.3457, 0.8963, 0.4488], ["O", 0.831, 0.3263, 0.4033], ["O", 0.8263, 0.0998, 0.075], ["O", 0.0307, 0.2811, 0.4882], ["O", 0.9708, 0.0432, 0.5439], ["O", 0.9583, 0.3364, 0.121], ["O", 0.4182, 0.5024, 0.5729], ["O", 0.9117, 0.4626, 0.6339], ["O", 0.1388, 0.7664, 0.1251], ["O", 0.7527, 0.3343, 0.076], ["Ga", 0.6816, 0.1885, 0.608], ["Ti", 0.949, 0.8823, 0.565], ["Ti", 0.8448, 0.2164, 0.1735], ["O", 0.5501, 0.285, 0.9201], ["O", 0.1792, 0.5157, 0.7657], ["O", 0.186, 0.4851, 0.4579], ["O", 0.784, 0.8332, 0.0563], ["O", 0.9262, 0.867, 0.394], ["O", 0.96, 0.3463, 0.8504], ["Ga", 0.4562, 0.3482, 0.5457], ["Ti", 0.4381, 0.0229, 0.1393], ["Ti", 0.8749, 0.4348, 0.9988], ["Ti", 0.12, 0.406, 0.8614], ["O", 0.0873, 0.724, 0.3596], ["O", 0.4545, 0.9078, 0.8502], ["O", 0.5779, 0.4883, 0.0159], ["O", 0.5102, 0.6835, 0.4598], ["O", 0.4741, 0.3011, 0.1787], ["O", 0.118, 0.8599, 0.543], ["O", 0.4986, 0.0777, 0.2971], ["O", 0.2068, 0.8148, 0.8553], ["O", 0.5783, 0.0143, 0.0662], ["O", 0.6735, 0.3361, 0.7191], ["Ga", 0.937, 0.4193, 0.4783], ["Ga", 0.4022, 0.2126, 0.2936], ["Ga", 0.7296, 0.9815, 0.0241], ["Ti", 0.9122, 0.6835, 0.3815], ["O", 0.6954, 0.5734, 0.5762], ["O", 0.3647, 0.8867, 0.1408], ["O", 0.591, 0.7342, 0.9328], ["O", 0.2622, 0.9357, 0.6769], ["O", 0.7749, 0.4612, 0.8672], ["O", 0.0136, 0.8208, 0.7239], ["Ga", 0.6793, 0.3419, 0.3671], ["Ga", 0.2571, 0.519, 0.6151], ["O", 0.9528, 0.1485, 0.2953], ["O", 0.7078, 0.9269, 0.2687], ["Ga", 0.5409, 0.6087, 0.6161], ["Ti", 0.7474, 0.7892, 0.2037], ["Ti", 0.0477, 0.8568, 0.2747], ["Ti", 0.2383, 0.1803, 0.9665], ["O", 0.1219, 0.5294, 0.1842], ["O", 0.742, 0.0989, 0.4668], ["O", 0.8174, 0.8731, 0.6656], ["O", 0.9681, 0.5343, 0.3735]]}, "run_times": ["r²SCAN and HSE06 on the channel's crystal in our DFT code (8 atoms): 59 s on 16 vCPUs (AMD EPYC).", "melt, quench and vibrations of the glass with PET-MAD, 6 runs (112 atoms): 2,426 to 2,593 s each on 4 vCPUs (AMD EPYC).", "r²SCAN relaxation of the glass in our DFT code, 6 runs (112 atoms): 169 to 519 s each on 16 vCPUs (AMD EPYC).", "levels of the glass in our DFT code, once with HSE06 and twice with dielectric-dependent PBE0, 6 runs (112 atoms): 354 to 638 s each on 16 vCPUs (AMD EPYC).", "melt and quench of the insulator on the channel with PET-MAD, 10 runs (296 atoms): 779 to 1,493 s each on 16 vCPUs (Intel Xeon).", "r²SCAN relaxation of the stack in our DFT code, 10 runs (296 atoms): 512 to 1,084 s each on 16 vCPUs (AMD EPYC, Intel Xeon)."]}